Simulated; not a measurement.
{"series": "β-Hydride elimination from vinyl in M(vinyl)Cl2, in the gas", "what_changes": "the central atom, M", "about": "These values are gathered from the members' own records, and the series may have further members that aren't given here. A pair of members is compared in the methods that have both. The methods disagree on it if two put it in opposite orders, each by more than any stated margin, and it's otherwise too close to tell if one is within that margin. Signs are counted likewise. A percentage is null where the mean size is within the margin. Agreement between methods doesn't show that they're right.", "quantities": [{"quantity": "the reaction's enthalpy at 298 K, in kJ/mol", "methods_and_checks": ["Single points, in Gaussian bases, on PBE0-D3(BJ) structures, with shared vibrational and spin–orbit terms. CCSD(T) is in a triple-zeta basis, with MP2's correction to quadruple zeta. A member may never have been made. The check that follows covers only the members that are marked as within it. On 16 measured enthalpies of reductive elimination (of H2, CH4, SiH4 or a halogen, mostly from groups 13 and 14), ωB97M-V is off by a mean of 11 kJ/mol (3.7%), and passes the marks that were set beforehand."], "members": [{"member": "B(vinyl)Cl2", "ωB97M-V": 204.3, "PBE0-D3(BJ)": 226.3, "r²SCAN-D4": 218.2, "ωB97M(2)": 200.6, "CCSD(T)": 196.7}, {"member": "Al(vinyl)Cl2", "ωB97M-V": 188.5, "PBE0-D3(BJ)": 208.4, "r²SCAN-D4": 200.7, "ωB97M(2)": 183.9, "CCSD(T)": 181.6}, {"member": "Ga(vinyl)Cl2", "ωB97M-V": 176.6, "PBE0-D3(BJ)": 197.0, "r²SCAN-D4": 188.3, "ωB97M(2)": 174.9, "CCSD(T)": 174.3}, {"member": "In(vinyl)Cl2", "ωB97M-V": 161.7, "PBE0-D3(BJ)": 181.7, "r²SCAN-D4": 172.8, "ωB97M(2)": 160.5, "CCSD(T)": 160.2}], "agreement": {"margin": 4.0, "all methods": {"on_each_member's_sign": {"agree": 4, "disagree": 0}, "on_each_pair's_order": {"agree": 6, "disagree": 0}}, "PBE0-D3(BJ) against ωB97M-V": {"on_each_member's_sign": {"agree": 4, "disagree": 0}, "on_each_pair's_order": {"agree": 6, "disagree": 0}, "mean_difference": 20.6, "mean_absolute_difference_as_percent_of_the_mean_size": 11.3, "mean_absolute_difference_in_changes_between_members_as_percent_of_their_mean_size": 4.8}, "r²SCAN-D4 against ωB97M-V": {"on_each_member's_sign": {"agree": 4, "disagree": 0}, "on_each_pair's_order": {"agree": 6, "disagree": 0}, "mean_difference": 12.2, "mean_absolute_difference_as_percent_of_the_mean_size": 6.7, "mean_absolute_difference_in_changes_between_members_as_percent_of_their_mean_size": 6.4}, "ωB97M(2) against ωB97M-V": {"on_each_member's_sign": {"agree": 4, "disagree": 0}, "on_each_pair's_order": {"agree": 6, "disagree": 0}, "mean_difference": -2.8, "mean_absolute_difference_as_percent_of_the_mean_size": 1.5, "mean_absolute_difference_in_changes_between_members_as_percent_of_their_mean_size": 8.7}, "CCSD(T) against ωB97M-V": {"on_each_member's_sign": {"agree": 4, "disagree": 0}, "on_each_pair's_order": {"agree": 6, "disagree": 0}, "mean_difference": -4.58, "mean_absolute_difference_as_percent_of_the_mean_size": 2.5, "mean_absolute_difference_in_changes_between_members_as_percent_of_their_mean_size": 16.4}}}, {"quantity": "the saddle point's enthalpy over the separate reactants at 298 K, in kJ/mol", "methods_and_checks": ["Single points, in Gaussian bases, on PBE0-D3(BJ) structures, with shared vibrational and spin–orbit terms. CCSD(T) is in a triple-zeta basis, with MP2's correction to quadruple zeta. A member may never have been made. The check that follows covers only the members that are marked as within it. A check on 9 measured activation energies (of β-hydride elimination from alkyls of B, Al and Ga, and of the decay of SiH4, Si2H6 and GeH4) missed its marks, as only 5 gave a saddle in PBE0. With ωB97M-V added for such saddles, 9 of the same cases give one, and ωB97M-V is off by a mean of 10 kJ/mol (6.3%), and most on Si2H6, whose saddle lies under its products. Its changes between like molecules are 83% off, and too few are clear for a verdict."], "members": [{"member": "B(vinyl)Cl2", "ωB97M-V": 245.1, "PBE0-D3(BJ)": 247.3, "r²SCAN-D4": 247.3, "ωB97M(2)": 251.3, "CCSD(T)": 253.6}, {"member": "Al(vinyl)Cl2", "ωB97M-V": 207.9, "PBE0-D3(BJ)": 208.3, "r²SCAN-D4": 197.4, "ωB97M(2)": 212.4, "CCSD(T)": 211.7}, {"member": "Ga(vinyl)Cl2", "ωB97M-V": 251.4, "PBE0-D3(BJ)": 253.4, "r²SCAN-D4": 242.8, "ωB97M(2)": 253.6, "CCSD(T)": 252.9}, {"member": "In(vinyl)Cl2", "ωB97M-V": 254.3, "PBE0-D3(BJ)": 259.5, "r²SCAN-D4": 248.1, "ωB97M(2)": 256.4, "CCSD(T)": 259.0}], "agreement": {"margin": 4.0, "all methods": {"on_each_member's_sign": {"agree": 4, "disagree": 0}, "on_each_pair's_order": {"agree": 3, "disagree": 1, "too_close_to_tell": 2}}, "PBE0-D3(BJ) against ωB97M-V": {"on_each_member's_sign": {"agree": 4, "disagree": 0}, "on_each_pair's_order": {"agree": 5, "disagree": 0, "too_close_to_tell": 1}, "mean_difference": 2.45, "mean_absolute_difference_as_percent_of_the_mean_size": 1.0, "mean_absolute_difference_in_changes_between_members_as_percent_of_their_mean_size": 10.0}, "r²SCAN-D4 against ωB97M-V": {"on_each_member's_sign": {"agree": 4, "disagree": 0}, "on_each_pair's_order": {"agree": 3, "disagree": 1, "too_close_to_tell": 2}, "mean_difference": -5.77, "mean_absolute_difference_as_percent_of_the_mean_size": 2.9, "mean_absolute_difference_in_changes_between_members_as_percent_of_their_mean_size": 27.8}, "ωB97M(2) against ωB97M-V": {"on_each_member's_sign": {"agree": 4, "disagree": 0}, "on_each_pair's_order": {"agree": 4, "disagree": 0, "too_close_to_tell": 2}, "mean_difference": 3.75, "mean_absolute_difference_as_percent_of_the_mean_size": 1.6, "mean_absolute_difference_in_changes_between_members_as_percent_of_their_mean_size": 10.0}, "CCSD(T) against ωB97M-V": {"on_each_member's_sign": {"agree": 4, "disagree": 0}, "on_each_pair's_order": {"agree": 4, "disagree": 0, "too_close_to_tell": 2}, "mean_difference": 4.62, "mean_absolute_difference_as_percent_of_the_mean_size": 1.9, "mean_absolute_difference_in_changes_between_members_as_percent_of_their_mean_size": 15.1}}}]}